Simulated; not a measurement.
{"formula": "Rb2PoBr6", "space_group": "I4/m", "property": "refractive index and optical absorption", "method": {"name": "r²SCAN+rVV10 by independent particles, moved to HSE06's gap, without excitons, local fields, phonons or spin–orbit coupling", "program": "dft", "known_error": "In our tests on 54 crystals with direct gaps over 1.2 eV, it missed the refractive index measured below the gap by 3% on average, while Abbe numbers were about a quarter too high, and absorption near the edge was often only half the measured."}, "notes": ["The onsets share the error of HSE06's gap. We have no test against measurement on compounds of Po or At, and in our tests on 56 of Tl, Pb or Bi, HSE06 without spin–orbit coupling missed the measured gap by 0.5 eV on average, and was usually too wide.", "Coordinates of k are in the reciprocal axes of the conventional cell.", "The remaining notes are on the crystal's structure and ground state.", "Nearly all the compounds of Po from which the hull is built are copies of like elements' compounds, so a missing competing phase is likelier than usual.", "Without spin–orbit coupling, the gap in r²SCAN+rVV10 of a compound of Pb, Bi or Po can be far wider than the real one, as it is in PbTe and Bi₂Te₃.", "With spin–orbit coupling a gap in r²SCAN+rVV10 is usually too narrow, so it needn't be nearer the real one than the gap without."], "caution": "Some of these results are doubtful; see the notes after them.", "structure": {"cell": {"a": 7.51, "c": 11.175}, "sites": [["Rb", "4d", 0, 0.5, 0.25], ["Po", "2a", 0, 0, 0], ["Br", "4e", 0, 0, 0.2481], ["Br", "8h", 0.2118, 0.3008, 0]], "relaxed_in": "r²SCAN+rVV10", "starting_structure": "a calculated one, made by putting other elements into a structure from the Materials Project or the Crystallography Open Database, with its cell estimated from like compounds, by learned potentials and a fit to DFT's volumes"}, "values": {"refractive_index_at_long_wavelengths": 2.1, "electronic_permittivity": 4.43, "refractive_index_at_589_nm": 2.24, "refractive_index_at_589_nm_by_polarisation": {"across c": 2.25, "along c": 2.23}, "birefringence_at_long_wavelengths": 0.01, "birefringence_at_589_nm": 0.016, "abbe_number": 10, "onset_of_direct_absorption_at_1_per_μm_eV": 3.55, "onset_above_band_gap_eV": 0.29, "onset_of_direct_absorption_at_10_per_μm_eV": 3.62, "direct_absorption_at_589_nm_per_μm": 0, "efficiency_of_an_ideal_solar_cell_0.5_μm_thick_by_direct_absorption_percent": 1.0}, "ground_state": {"method": "r²SCAN+rVV10", "program": "dft", "energy_above_hull_meV_per_atom": 0, "magnetic_order": "none"}, "notes_on_the_results": {"notes": ["Every transition is moved up by 0.44 eV, which makes the least direct gap 3.55 eV, as in HSE06. The band gap in HSE06 is 3.26 eV, and without phonons nothing is absorbed between the two.", "The transition across r²SCAN+rVV10's least direct gap, at the zone-boundary point k = (0.5, 0, 0.5), is allowed: its Kane energy 2|p|²/m is 1.58 eV, as a mean over polarisations (1.3 across c and 2.0 along c). Another strong transition lies only 0.11 eV higher, and isn't counted.", "Up to 11 eV, the mean ε₂, smoothed by 0.1 eV, has peaks of 8.6 at 4.3 eV and 5.8 at 8.7 eV.", "Spin–orbit coupling, which is left out, narrows the least direct gap by 0.84 eV, and may move the onsets by as much. The Abbe number would be lower, with the edge so near to blue light. A solar cell's efficiency could be far from this one."]}, "run_times": {"this_property": ["HSE06 single point with band energies (9 atoms, 3×3×3 k-mesh, bands at 4 k-points): 9 s on 16 vCPUs (AMD EPYC).", "r²SCAN+rVV10 single point with independent-particle optics, 2 runs (9 atoms, 4×4×4 k-mesh): 29 s (1 k-point for the optics, 22 empty bands) and 3.4 min (54 empty bands, k·p interpolation between the k-points) on 4 vCPUs (Intel Xeon).", "Together these used 18 vCPU-minutes."]}}